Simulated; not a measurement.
{"formula": "Si", "space_group": "Pm-3n", "property": "surface energy and band edges", "of": {"face": "(1 0 0)", "terminations": ["6 Si, with 2 Si at 1.19 Å beneath it as cut", "2 Si, with 4 Si at 0.68 Å beneath it as cut"]}, "method": {"name": "r²SCAN on a slab, with HSE06 for the band edges that are marked so", "program": "dft", "known_error": "In our tests on ten faces, ionisation energies were on average 0.4 eV off in HSE06 and 0.8 in r²SCAN, and up to 1.1 and 1.7 too low (MgO), and seven faces' affinities 0.3 and 0.4 eV off on average, and up to 0.9 and 1.2; the surface energy is untested."}, "notes": ["The band edges given are the crystal's own.", "Broken Si–Si bonds may be left dangling, and a face that rebonds can have a far lower energy and other band edges.", "The surface stress is rough: in our test on one face of a metal, it went from 0.8 to 1.9 N/m with the mesh and the thickness.", "The cut breaks 7.7 Si–Si (2.36 to 2.39 Å) bonds per nm², for the two new faces together.", "The slab's two sides differ, so its energy and stress are their means, and any pair of numbers is in the order of the terminations.", "The slab is bare and stoichiometric. A learned potential (PET-OMat) chose its cut and starting positions, from which r²SCAN relaxed it, with its middle held. A reconstruction may have been missed.", "The remaining notes are on the crystal's structure and ground state.", "The gap in r²SCAN is typically 20 to 30% too narrow, by our tests."], "caution": "Some of these results are doubtful; see the notes after them.", "structure": {"cell": {"a": 10.188}, "sites": [["Si", "6c", 0.25, 0, 0.5], ["Si", "16i", 0.1837, 0.1837, 0.1837], ["Si", "24k", 0, 0.3079, 0.1172]], "relaxed_in": "r²SCAN", "starting_structure": "a calculated one from the Alexandria database", "slab": {"atoms": 92, "thickness_A": 20.4, "surface_cell": {"a": 10.19, "b": 10.19, "gamma": 90.0}}}, "values": {"mean_surface_energy_J_per_m2": 1.26, "ionisation_energy_eV": [5.61, 5.48], "electron_affinity_eV": [4.19, 4.07], "ionisation_energy_hse06_eV": [5.84, 5.72], "electron_affinity_hse06_eV": [3.96, 3.83], "work_function_eV": [4.74, 4.62], "mean_tensile_surface_stress_averaged_over_directions_N_per_m": 0.2, "outer_atoms_move_out_from_slab_middle_A": [{"Si": {"least": -0.47, "greatest": 0.34}}, {"Si": 0.43}]}, "measured": ["Measured on Si (Fd-3m): electron affinity 3.83 eV ((100) face, angle-resolved UPS).", "Measured on Si (diamond, Fd-3m): ionisation energy 5.3 eV (single crystal, (100) face, clean 2x1 reconstructed surface).", "Measured on Si (Fd-3m): ionisation energy 5.11 eV (single crystal, (100) face, photoelectric yield threshold).", "Measured on Si (diamond, Fd-3m): surface energy 1.36 J/m² (single crystal, (100) face).", "Measured on Si (Fd-3m): work function 4.85 eV (single crystal, (100) face, n-type).", "Measured on Si (Fd-3m): work function 4.6 eV (single crystal, (100) face, n-type, low temperature, flat band, photoemission)."], "ground_state": {"method": "r²SCAN", "program": "dft", "energy_above_hull_meV_per_atom": 93, "magnetic_order": "none"}, "notes_on_the_results": {"notes": ["The slab has next to no gap, because its faces have states of their own or charge passes between them. Moments or a larger reconstruction could open a gap and lower the energy.", "HSE06 was run on a mesh that is coarse for a slab with no gap, so its band edges are less sure.", "Another cut of this face gives 1.29 J/m².", "The remaining notes are on the crystal's structure and ground state.", "Another structure of this formula, a measured one (COD 4104917) in space group Fd-3m, lies 93 meV per atom below the crystal."]}, "run_times": {"this_property": ["The learned potential PET-OMat, first guess at the structure, which DFT may not use (46 atoms): 8 s on 4 vCPUs (Intel Xeon).", "The learned potential PET-OMat, screening and relaxations of candidate slabs, 4 runs: from 1.8 min (at most 128 atoms, 3 faces) to 7.4 min (at most 200 atoms, 4 faces) on 16 vCPUs, summing to 13 min.", "r²SCAN relaxation in a fixed cell, 16 runs (cell with vacuum): from 21 s (46 atoms, 4 k-points, 10 steps) to 6.2 min (230 atoms, 9 k-points, 7 steps) on 16 vCPUs, summing to 33 min.", "r²SCAN single point, 26 runs: from 9 s (46 atoms, 36 k-points) to 6.5 min (230 atoms, 16 k-points, cell with vacuum) on 16 vCPUs, summing to 37 min.", "r²SCAN single point, 3 runs (46 atoms): from 15 s (12 k-points) to 34 s (4 k-points, cell with vacuum) on 4 vCPUs, summing to 68 s.", "r²SCAN single point with band energies, 6 runs: from 5 s (46 atoms, 3×3×3 k-mesh, bands at 1 k-point) to 11 min (230 atoms, 4 k-points, bands at 14 k-points, cell with vacuum) on 16 vCPUs, summing to 27 min.", "r²SCAN single point with band energies (46 atoms, 2×2×2 k-mesh, bands at 1 k-point): 12 s on 4 vCPUs (AMD EPYC).", "HSE06 single point with band energies (46 atoms, 3×3×3 k-mesh, bands at 3 k-points): 49 s on 32 vCPUs (Intel Xeon).", "HSE06 single point, 6 runs (cell with vacuum): from 59 s (46 atoms, 4 k-points) to 9.5 min (138 atoms, 4 k-points) on 16 vCPUs, summing to 21 min.", "Together these used 35 vCPU-hours.", "These runs were for 6 cuts of its faces together."]}}